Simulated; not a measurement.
{"property": "capture of carriers at a defect's level", "host": "Hf₀.₅Zr₀.₅O₂ in hafnia's polar orthorhombic form, with Hf and Zr in alternate (001) planes", "formula": "HfZrO4", "space_group": "Pc", "defect": "Al on a site of Zr next to C on a site of O", "symbol": "Al_Zr–C_O", "level": "(-1/-2)", "lies_on": "site 1 of O's 4 kinds (1 Hf and 2 Zr at a mean 2.11 Å in the crystal)", "method": "Every value is calculated by DFT, and not measured, in our plane-wave PAW DFT code. Each is under its method's name: the screened hybrid HSE06; DD-r²SCAN, which is r²SCAN with a share of 1/ε∞ = 0.205 of unscreened exact exchange; the middle-range hybrid HISS; or plain r²SCAN, whose gap is too narrow. The cell has 144 sites, on r²SCAN's lattice, with one mean-value k-point and smooth cutoffs centred on 510 eV (HSE06 and HISS) and 540 eV (DD-r²SCAN and r²SCAN). Each charge's start came from a search of many sites, shapes and spins in r²SCAN and HSE06, on an earlier build. HSE06 relaxed those starts. To find two states that a downhill path joins, one charge's structure is then given the other charge and relaxed. Each method relaxed both states at those spins, and followed each along the line through the minima, with closed shells kept unpolarised. Lower electronic states were searched for at both minima's structures, and not at the other points. The points take a looser SCF tolerance than the default, which moved a test's energy by under 0.2 meV. Where the carrier leaves its orbital on the defect, the difference of the two curves is extended as a straight line. Levels have Kumagai and Oba's correction (Phys. Rev. B 89, 195205), and count from that method's own band edges. The ions beyond the cell are added, as a second vibration that a point charge displaces, to the relaxation energies, Huang–Rhys factors, light, barriers and cross-sections. Cross-sections follow Alkauskas, Yan and Van de Walle (Phys. Rev. B 90, 075202), on each method's anharmonic curves. All take HSE06's electron–phonon coupling with the bands within 26 meV of the edge, uncorrected for the cell's charge, and a point charge's Sommerfeld factor at HSE06's harmonic mean mass. That analysis is by our own code. There is no spin–orbit coupling, dispersion term, vibrational entropy or narrowing of the gap by vibrations.", "lab_check": {"result": "This kind missed most of the marks that were set before it was compared with measurements. Only its levels passed. The figures are HSE06's, mostly for Si, Ge and GaN, and no gate oxide or silicon nitride was checked.", "levels": "Passed in HSE06 and DD-r²SCAN, and missed in the other two. 55 of 57 were found, and missed by 0.13 eV on average (10% of the gap), and by up to 0.67. DD-r²SCAN's missed by 0.13, HISS's by 0.18 and r²SCAN's by 0.28. Differences within a host missed by 0.14 eV, which is 90% of their mean size, though those over 0.2 eV had the right sign in 93% of pairs. The only three in oxides (Ga₂O₃ and ZnO) were all about 0.4 eV too shallow (34 to 71% of their depth). HSE06's gaps of GaN and AlN are 8% too narrow, and the other hybrids' 5 to 16% too wide. Oxides' gaps may be further off.", "relaxation_energies": "Missed. 20 were too large by 0.17 eV on average (53% of the measured mean), as an offset and not a factor, and the other hybrids' were larger still. In GaN about 0.07 eV of that comes from how the measured ones are defined. Changes within a host were good to 28%, and those over 0.1 eV had the right sign in 96% of pairs. Ten phonon energies were 37% too low, largely as they leave out the ions beyond the cell.", "light": "Missed. All 16 energies were too low, by 0.45 eV on average (17%; DD-r²SCAN's missed by 12% and HISS's by 11%) and by up to 1.3 in ZnO, though changes over 0.2 eV within a host all had the right sign. Ten widths in GaN were within 11% on average, but their order was unreliable.", "cross_sections": "Missed badly. 30 of 44 got a value. The 16 that release under three times their relaxation energy were off by a median factor of 10, and by up to 10⁵. The other 14 were off by a median factor of about 6,000, and by up to 10¹⁰ or more, nearly all too low, as were all 7 at attractive centres.", "barriers": "Missed. The cross-sections' own had a value for only 11, which missed by 0.02 eV on average, or as much as their size. Of the 16 classical barriers on the curves, 8 were under 0.1 eV, and the rest were 0.12 to 2.3 eV. So a high barrier or a small cross-section here doesn't show that the real capture is slow."}, "known_error": "A random sample, of 69 levels of 25 defects, was repeated in HSE06 in a cell about twice as large, at one k-point. In gaps over 2 eV the levels moved by 0.3% of the gap on average, the relaxation energies by 1.5% of their mean and the barriers by 5% of theirs. In narrower gaps those were 1.3%, 7% and 27%, the last mostly in a few cases. Cross-sections typically moved under twofold, but at worst by over 10⁵ (in Ge). By the later, fuller set of those repeats, about one in nine distances between the minima, and one in seven Huang–Rhys factors, moved by 10% or more. Searching 26 crossings in all coordinates changed their barriers by about 20% of their mean, and lowered 5 by over 0.1 eV. In a small cell, VASP's HSE06 repeated 172 sums of the two relaxation energies to 0.3% of their mean in the wider gaps, and to 0.5% in the narrower. In one more it ended in another electronic state, and was 55% higher. A barrier that rests on an extended curve is rough. Searching 61 defects again, with three times the random moves, found a lower state at 7 of their 183 stable charges (4%).", "definitions": "Q is the mass-weighted distance along the straight line from the higher charge's minimum (x = 0) to the lower's (x = 1). A charge's relaxation energy is its energy at the other's structure above its own minimum. Its phonon energy is from the cell's curvature along Q about that minimum, and its Huang–Rhys factor counts the phonons in its relaxation. A barrier on the curves is the least classical energy at which the two states meet, with the carrier at its band's edge. Tunnelling or a crossing off the line can make a real activation energy far lower, and a repulsive centre's field adds to it. Marcus's is (released − λ)²/4λ, for the mean relaxation energy λ, where the two are within twofold. A capture is inverted if it releases more than the final charge's relaxation energy. Light's energies are vertical ones, between the level and that band's edge. They're given where they lie in the gap and both charges keep the carrier on the defect, and don't show that it glows. A width is at half height, for a Gaussian. It takes one vibration along the line for all those in the cell, and so is narrower than they would give wherever soft and stiff ones both take part. A cross-section is for direct capture by many phonons alone, into one final structure, and is the coefficient over √(3kT/m), with the density-of-states mass. It leaves out capture through excited or hydrogen-like states, other vibrations, Auger capture and light, so a real one can be far larger. The carrier is taken to be in its band, though many oxides trap holes by themselves. A host's atom between the sites, with an empty site beside it, has sometimes just swung aside by about 1 Å, with its bonds whole. A small v is a vacancy.", "notes_with_values_in_HSE06_unless_they_name_another_method": ["In this host HSE06 traps a hole with no defect, about 0.35 eV from its band's edge. So a defect binds one only by as much as its level is deeper than that.", "Some of these results are doubtful; see the notes after them."], "band_gap_eV": {"HSE06": 5.62, "DD-r²SCAN": 6.33, "HISS": 6.49, "r²SCAN": 4.47}, "level_above_valence_band_eV": {"HSE06": 5.58, "DD-r²SCAN": 5.99, "HISS": 6.25}, "distance_between_the_minima_u½Å": {"HSE06": 1.67, "DD-r²SCAN": 1.65, "HISS": 1.72}, "longest_move_of_an_atom_Å": {"HSE06": 0.18, "DD-r²SCAN": 0.17, "HISS": 0.15}, "part_of_each_relaxation_energy_from_ions_beyond_the_cell_eV": 0.29, "states": [{"charge": -1, "net_spin_μB": 0, "structure_in_HSE06": "One Al lies on a 7-fold site of Zr, with 5 O at 1.92 to 2.16 Å and 1 C at 2.05 Å. One C lies 0.59 Å from a 3-fold site of O, with 1 O at 1.56 Å, 1 Al at 2.05 Å, 2 Hf at 2.21 to 2.74 Å and 1 Zr at 2.28 Å. Those two atoms are 2.05 Å apart. Of the host's other atoms, these have drawn apart: Zr–O from 2.16 to 2.95 Å.", "relaxation_energy_eV": {"HSE06": 0.84, "DD-r²SCAN": 0.9, "HISS": 0.96}, "phonon_energy_meV": {"HSE06": 41, "DD-r²SCAN": 44, "HISS": 45}, "Huang_Rhys_factor": {"HSE06": 17.0, "DD-r²SCAN": 18.0, "HISS": 19.0}}, {"charge": -2, "net_spin_μB": 1, "structure_in_HSE06": "One Al lies on a 7-fold site of Zr, with 5 O at 1.92 to 2.14 Å and 1 C at 2.05 Å. One C lies 0.61 Å from a 3-fold site of O, with 1 O at 1.55 Å, 1 Al at 2.05 Å, 2 Hf at 2.21 to 2.73 Å and 1 Zr at 2.28 Å. Those two atoms are 2.05 Å apart. Of the host's other atoms, these have drawn apart: Zr–O from 2.16 to 2.95 Å.", "relaxation_is_a_rough_one_from_an_extended_curve_in": "HSE06, DD-r²SCAN and HISS", "relaxation_energy_eV": {"HSE06": 0.6, "DD-r²SCAN": 0.7, "HISS": 0.71}, "phonon_energy_meV": {"HSE06": 32, "DD-r²SCAN": 37, "HISS": 40}, "Huang_Rhys_factor": {"HSE06": 13.0, "DD-r²SCAN": 15.0, "HISS": 14.0}}], "electron_capture": {"reaction": "Al_Zr–C_O(-1) + e⁻ → Al_Zr–C_O(-2)", "centre": "repulsive", "energy_released_eV": {"HSE06": 0.04, "DD-r²SCAN": 0.34, "HISS": 0.24}, "barrier_rests_on_an_extended_curve_in": "HSE06 and DD-r²SCAN", "barrier_on_the_curves_eV": {"DD-r²SCAN": 0.05}, "Marcus's_barrier_eV": {"HSE06": 0.16, "DD-r²SCAN": 0.07, "HISS": 0.1}, "absorbed_light_that_frees_the_carrier_eV": {"HSE06": 0.87, "DD-r²SCAN": 1.24, "HISS": 1.2}, "direct_multiphonon_cross_section_at_300_K_cm²": {"HSE06": 2.2e-18, "DD-r²SCAN": 8.5e-17, "HISS": 1.6e-17}, "its_range_among_the_hybrids_in_decades": 1.6, "in_HSE06": {"coupling_eV_per_u½Å": 0.06, "coupling_taken_at": "Al_Zr–C_O(-2)", "Sommerfeld_factor_at_300_K": 0.015, "coefficient_at_300_K_cm³_per_s": 1.9e-11, "cross_section_cm²": {"150 K": 7e-20, "450 K": 1.2e-17}, "its_activation_energy_near_300_K_eV": 0.12}}, "hole_capture": {"reaction": "Al_Zr–C_O(-2) + h⁺ → Al_Zr–C_O(-1)", "centre": "attractive", "energy_released_eV": {"HSE06": 5.58, "DD-r²SCAN": 5.99, "HISS": 6.25}, "barrier_rests_on_an_extended_curve_in": "HSE06", "barrier_on_the_curves_eV": {"HSE06": "over 2.5", "DD-r²SCAN": "over 2.5", "HISS": "over 2.5"}, "Marcus's_barrier_eV": {"HSE06": "over 2.5", "DD-r²SCAN": "over 2.5", "HISS": "over 2.5"}, "emitted_light_eV": {"HSE06": 4.75, "DD-r²SCAN": 5.09, "HISS": 5.29}, "its_width_at_0_K_eV": {"HSE06": 0.53, "DD-r²SCAN": 0.55, "HISS": 0.55}, "doubts_on_the_cross_section": "In HSE06 the capture releases over three times its relaxation energy, where one vibration gives far too little, and other routes usually take over. The coupling along the line is very weak, as it is where symmetry forbids it, so other vibrations, or a band just past the edge, may carry the capture. An attractive centre often captures much faster through its hydrogen-like states.", "direct_multiphonon_cross_section_at_300_K_cm²": {"HSE06": "under 1e-24", "DD-r²SCAN": "under 1e-24", "HISS": "under 1e-24"}, "in_HSE06": {"coupling_eV_per_u½Å": 0.0032, "coupling_taken_at": "Al_Zr–C_O(-2)", "Sommerfeld_factor_at_300_K": 18.0}}, "agreement_between_methods": {"the_level_lies": {"in the gap's upper half": "HSE06, DD-r²SCAN and HISS"}, "the_lower_barrier_on_the_curves_is": {"the electron's": "HSE06, DD-r²SCAN and HISS"}, "the_electron's_capture_is": {"not inverted": "HSE06, DD-r²SCAN and HISS"}, "the_hole's_capture_is": {"inverted": "HSE06, DD-r²SCAN and HISS"}, "range_of_λ_among_the_hybrids_as_percent_of_its_mean": 15}, "atoms_in_HSE06": {"orbital_that_takes_the_carrier": "By Löwdin's projections at x = 0.5 and one k-point, which can make like atoms differ, it has 39% on Zr5 (mostly d), 9% on Zr2 (mostly d), 8% on Zr3 (mostly d) and 5% on Hf3 (mostly d), and 76% on the half of the atoms that is furthest from the defect.", "bonds_and_near_distances_that_change_most_Å_from_-1_to_-2": ["Zr4–O13 2.308 → 2.165", "Zr5–O13 2.127 → 2.204", "Zr5–O10 2.133 → 2.204", "Zr5–O7 2.036 → 2.102", "Hf3–O12 2.279 → 2.341", "Zr5–O11 2.115 → 2.173"], "columns": "atom | place at x = 0, in Å from the defect's middle | move to x = 1, in Å | moments at x = 0 and 1, in μB | Bader charges likewise", "nearest_atoms": ["Al1 | -0.66 0.59 0.52 | 0.00 0.01 -0.01 | 0.00 0.00 | 2.53 2.53", "C1 | 0.66 -0.59 -0.52 | 0.01 0.01 0.00 | 0.00 0.00 | -1.21 -1.21", "O1 | 2.18 -0.30 -0.43 | 0.01 0.01 0.01 | 0.00 0.00 | -1.23 -1.23", "O2 | -1.10 -0.36 2.13 | 0.01 0.00 -0.01 | 0.00 0.00 | -1.48 -1.48", "O3 | 0.77 1.62 1.46 | 0.00 0.00 0.00 | 0.00 0.00 | -1.47 -1.47", "O4 | -2.18 -0.37 -0.39 | 0.00 0.00 0.00 | 0.00 0.00 | -1.45 -1.45", "O5 | -1.79 1.95 1.55 | 0.01 0.00 0.00 | 0.00 0.00 | -1.44 -1.45", "O6 | -1.49 1.97 -0.93 | 0.01 -0.01 0.00 | 0.00 0.00 | -1.45 -1.45", "Hf1 | -0.10 -1.90 -2.14 | 0.00 0.01 0.00 | 0.00 0.00 | 2.64 2.63", "Zr1 | 2.05 -2.16 0.37 | 0.00 0.00 0.00 | 0.00 0.01 | 2.59 2.58", "Hf2 | 2.30 0.69 -2.29 | 0.01 0.00 0.01 | 0.00 0.00 | 2.75 2.74", "Zr2 | -0.57 -4.42 0.29 | 0.00 0.00 0.00 | 0.00 0.05 | 2.73 2.71", "O7 | 2.94 -5.39 -0.45 | 0.02 0.04 0.00 | 0.00 0.01 | -1.37 -1.39", "O8 | 0.30 -11.15 -0.44 | -0.03 -0.05 0.04 | 0.00 0.00 | -1.37 -1.37", "Zr3 | 4.72 -4.42 0.27 | -0.02 -0.01 0.00 | 0.00 0.03 | 2.73 2.71", "Zr4 | -0.56 -9.48 0.32 | -0.01 0.01 -0.01 | 0.00 0.03 | 2.74 2.72", "O9 | 1.52 -6.07 -2.97 | -0.03 0.07 -0.10 | 0.00 0.02 | -1.38 -1.39", "O10 | 1.50 -6.09 2.11 | -0.03 0.02 0.02 | 0.00 0.01 | -1.38 -1.38", "O11 | 3.45 -8.10 1.55 | 0.04 -0.01 0.00 | 0.00 0.01 | -1.39 -1.40", "O12 | -1.83 -8.07 -3.51 | 0.00 -0.01 -0.01 | 0.00 0.00 | -1.39 -1.39", "Zr5 | 2.08 -7.08 0.30 | -0.03 -0.03 -0.04 | 0.00 0.47 | 2.74 2.40", "Hf3 | -0.22 -7.10 -2.23 | 0.04 0.01 0.03 | 0.00 0.09 | 2.77 2.73", "O13 | 1.06 -8.45 -0.96 | -0.10 -0.14 0.03 | 0.00 0.04 | -1.39 -1.42"]}, "curves_in_HSE06": {"columns": "x | Q in u½Å | the cell's energy in eV above its own minimum, of Al_Zr–C_O(-1) | of Al_Zr–C_O(-2). Brackets mark a point that the curve leaves out, as one charge's electrons are changing their state there or before it, and a dash one that wasn't obtained.", "points": ["-2.13 | -3.57 | 2.607 | (2.695)", "-1.58 | -2.64 | 1.405 | (1.523)", "-1.04 | -1.74 | 0.603 | (0.744)", "-0.50 | -0.84 | 0.141 | (0.295)", "0.00 | 0.00 | 0.000 | (0.140)", "0.25 | 0.42 | 0.034 | (0.114)", "0.50 | 0.84 | 0.138 | 0.067", "0.75 | 1.26 | 0.309 | 0.020", "1.00 | 1.67 | 0.550 | 0.000", "1.69 | 2.83 | 1.572 | 0.201", "2.17 | 3.63 | 2.599 | 0.620", "2.71 | 4.54 | 4.082 | 1.413", "3.27 | 5.47 | (5.934) | 2.613"]}, "host_crystal": {"primitive_cell_Å": ["0.0000 5.0511 0.0000", "-0.0077 0.0000 5.0781", "5.2654 0.0000 -0.0080"], "supercell_matrix": [[-2, 1, -1], [1, -2, -1], [-1, -2, 1]], "nearest_image_Å": 12.5, "means_over_directions_in_r²SCAN": {"optical_permittivity": 4.88, "static_permittivity": 23.6, "mean_longitudinal_optical_phonon_meV": 83}, "masses_of_one_band_and_valley_in_HSE06": {"electron": {"density_of_states": 1.8, "harmonic_mean": 1.8}, "hole": {"density_of_states": 2.5, "harmonic_mean": 1.7}}}, "notes_on_the_results": {"notes_with_values_in_HSE06_unless_they_name_another_method": ["Al_Zr–C_O(-1) is never the lowest charge (a negative U), by at least 0.15 eV: 0 and -3 are equal at 3.64 eV from the valence band's edge, though their lowest states and its own aren't all on one kind of site.", "In the search for starts Al_Zr–C_O(-1) had another spin within 0.1 eV, so its spin is undecided.", "This Al_Zr–C_O(-2) lies 2.04 eV above the lowest that was found at that charge, and so is metastable. The level between the two charges' lowest states is at 3.55 eV from the valence band's edge.", "Al_Zr–C_O(-2) is never the lowest charge (a negative U), by at least 0.06 eV: 0 and -3 are equal at 3.64 eV from the valence band's edge, though their lowest states and its own aren't all on one kind of site.", "In r²SCAN a carrier spread over the cell on relaxing, so there are no values.", "With no defect, this host traps electrons in HSE06, and this level is little deeper than that, if at all. "]}, "run_times": ["HSE06 relaxation and search for lower electronic states in our DFT code, 4 runs (144 atoms): 30 to 233 s each on one H100.", "HSE06 in our DFT code: both charges' relaxations, the points of both curves, and the searches for lower electronic states (144 atoms): 271 s on one H100.", "HSE06 relaxation of the perfect supercell, and band edges in the primitive cell, in our DFT code (144 atoms): 24 s on one H200.", "HSE06 electron–phonon couplings with the band edges in our DFT code (144 atoms): 124 s on one H100.", "DD-r²SCAN in our DFT code: both charges' relaxations, the points of both curves, and the searches for lower electronic states (144 atoms): 267 s on one H100.", "DD-r²SCAN relaxation of the perfect supercell, and band edges in the primitive cell, in our DFT code (144 atoms): 24 s on one H200.", "HISS in our DFT code: both charges' relaxations, the points of both curves, and the searches for lower electronic states (144 atoms): 383 s on one H100.", "HISS relaxation of the perfect supercell, and band edges in the primitive cell, in our DFT code (144 atoms): 34 s on one H200.", "r²SCAN in our DFT code: both charges' relaxations, the points of both curves, and the searches for lower electronic states (144 atoms): 972 s on 32 vCPUs (AMD EPYC 9755).", "r²SCAN relaxation of the perfect supercell, and band edges in the primitive cell, in our DFT code (144 atoms): 17 s on 32 vCPUs (AMD EPYC)."]}